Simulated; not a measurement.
{"material": "amorphous Ga₂O₃ on In₂AsP", "family": "amorphous insulators on silicon, germanium and other cubic channels", "design": {"channel": "In2AsP", "host": "Ga", "guest": null, "share": 0.3, "nitrogen": 0}, "what": "one periodic stack of amorphous Ga₂O₃ and In₂AsP(001), with two interfaces", "formula": "Ga70In48As20O117P20", "method": "A stack is periodic, with two abrupt interfaces on In₂AsP(001), and has no native oxide, interlayer, hydrogen or fixed charge. Both of the channel's faces end in In. The insulator has just enough extra anions to take the electrons of the faces' cut bonds. The channel is an unstrained, ordered cell of eight atoms, and not a random alloy. The insulator was melted and quenched between the faces by the learned potential PET-MAD, with every mass set to 25 u, under restraints that keep the channel whole, its back bonds free of anions, the anions apart and the film unpolarised. Then r²SCAN relaxed it for up to about eight steps at one k-point, with the channel's inner planes held, and lined up the two sides by the potentials at their atoms. The insulator's edges are medians over 6 cells of the glass alone, which PET-MAD quenched and r²SCAN relaxed. They are from PBE0 with 1/ε∞ of exact exchange, in one snapshot of PET-MAD's zero-point and 300 K vibrations. The channel's edges are HSE06's at r²SCAN's lattice, with the valence edge raised as spin–orbit coupling raises r²SCAN's. The code is our DFT code, but for the channel's lattice and spin–orbit shift and the glass's ε∞, which are VASP's.", "check_against_measurements": {"summary": "This method failed its check, against internal photoemission from one group on 12 channels and photoemission from seven groups on silicon. Between channels, a change in the insulator's conduction edge over the channel's valence edge was 0.68 eV off (root mean square), where 0.5 was allowed and predicting no change gives 0.70. A change of insulator was 0.69 eV off for electrons, against 0.64, and 0.87 for holes, against 0.92. Without silica, both were about twice as far off as predicting no change. Against internal photoemission, the conduction edges of insulators other than silica lay 0.5 eV too low on silicon, on average, and 0.5 eV too high on germanium. Barriers for holes were 0.7 eV too high on average, and Al₂O₃'s and HfO₂'s on silicon 0.9 to 2.3 eV too high. Nine of the alloy channels weren't compared, SiGe among them. The channel's gap, which the barrier for electrons subtracts, is unchecked, as are the density, the permittivity and the bonds.", "properties": {}}, "caveats": ["The potential feels no long-range field, and it sets where the ions near the interface end up, and so the interface's dipole. Melting eight pairs again in r²SCAN moved their mean barriers by up to 0.7 eV, and the standard errors leave that out.", "A stack has a gap if r²SCAN gives it over 0.3 eV at its one k-point. The others are averaged in, and the mean is unsound if they are the majority.", "By our own rule, a cell is partly crystallised if its cations' strongest Bragg peak is over half a perfect crystal's. Glassy ones have 0.15 to 0.4 of it, and some lie between.", "The hybrid's gaps of these glasses can miss those of real films by about 2 eV either way. Silica's is 9.9 eV against a measured 8.9 (Afanas'ev and Stesmans, 2000)."], "this_stack": {"electron_barrier_ev": 0.985, "hole_barrier_ev": 2.957, "r2scan_gap_at_one_k_point_ev": 1.319}, "mean_of_all_stacks": {"electron_barrier_ev": 0.741, "hole_barrier_ev": 3.202, "percent_with_a_gap": 100.0}, "partly_crystallised": false, "strongest_bragg_peak_of_the_cations": 0.154, "mean_atom_of_the_channel_faces": {"bonds_to_insulator_anions": 2.5, "bonds_to_insulator_cations": 0.188, "bonds_along_the_face": 0.0, "share_with_under_four_bonds": 0.0}, "largest_force_left_ev_angstrom": 0.116, "quench_ps": 14.7, "structure_from_learned_potential": {"lattice_angstrom": [[12.012, 0.0, 0.0], [0.0, 12.012, 0.0], [0.0, 0.0, 32.994]], "sites_fractional": [["In", 0.988, 0.9683, 0.4519], ["In", 0.2494, 0.2486, 0.4633], ["In", 0.0123, 0.5423, 0.4605], ["In", 0.2537, 0.7594, 0.4454], ["In", 0.4927, 0.9878, 0.459], ["In", 0.7416, 0.2208, 0.4516], ["In", 0.4991, 0.4741, 0.4571], ["In", 0.724, 0.7423, 0.4463], ["P", 0.125, 0.3833, 0.4155], ["As", 0.3686, 0.1213, 0.4137], ["P", 0.122, 0.8716, 0.4035], ["As", 0.3811, 0.6126, 0.4103], ["P", 0.6268, 0.3616, 0.4104], ["As", 0.8822, 0.1135, 0.407], ["P", 0.6099, 0.8774, 0.4073], ["As", 0.8692, 0.6193, 0.4081], ["In", 0.0119, 0.2569, 0.3668], ["In", 0.2464, 0.0032, 0.3637], ["In", 0.9982, 0.744, 0.3623], ["In", 0.2419, 0.4955, 0.3655], ["In", 0.4979, 0.2429, 0.3654], ["In", 0.7429, 0.9969, 0.3633], ["In", 0.4986, 0.7431, 0.3631], ["In", 0.7404, 0.4913, 0.364], ["P", 0.125, 0.125, 0.3185], ["As", 0.375, 0.375, 0.3185], ["P", 0.125, 0.625, 0.3185], ["As", 0.375, 0.875, 0.3185], ["P", 0.625, 0.125, 0.3185], ["As", 0.875, 0.375, 0.3185], ["P", 0.625, 0.625, 0.3185], ["As", 0.875, 0.875, 0.3185], ["In", 0.004, 0.0, 0.273], ["In", 0.246, 0.25, 0.273], ["In", 0.004, 0.5, 0.273], ["In", 0.246, 0.75, 0.273], ["In", 0.504, 0.0, 0.273], ["In", 0.746, 0.25, 0.273], ["In", 0.504, 0.5, 0.273], ["In", 0.746, 0.75, 0.273], ["P", 0.125, 0.375, 0.2275], ["As", 0.375, 0.125, 0.2275], ["P", 0.125, 0.875, 0.2275], ["As", 0.375, 0.625, 0.2275], ["P", 0.625, 0.375, 0.2275], ["As", 0.875, 0.125, 0.2275], ["P", 0.625, 0.875, 0.2275], ["As", 0.875, 0.625, 0.2275], ["In", 0.004, 0.25, 0.182], ["In", 0.246, 0.0, 0.182], ["In", 0.004, 0.75, 0.182], ["In", 0.246, 0.5, 0.182], ["In", 0.504, 0.25, 0.182], ["In", 0.746, 0.0, 0.182], ["In", 0.504, 0.75, 0.182], ["In", 0.746, 0.5, 0.182], ["P", 0.125, 0.125, 0.1365], ["As", 0.375, 0.375, 0.1365], ["P", 0.125, 0.625, 0.1365], ["As", 0.375, 0.875, 0.1365], ["P", 0.625, 0.125, 0.1365], ["As", 0.875, 0.375, 0.1365], ["P", 0.625, 0.625, 0.1365], ["As", 0.875, 0.875, 0.1365], ["In", 0.0033, 0.9989, 0.0897], ["In", 0.2476, 0.256, 0.0879], ["In", 0.0055, 0.5014, 0.0904], ["In", 0.244, 0.751, 0.0896], ["In", 0.5033, 0.004, 0.0901], ["In", 0.7421, 0.2515, 0.091], ["In", 0.4968, 0.5015, 0.0881], ["In", 0.7427, 0.7561, 0.0924], ["P", 0.1318, 0.3904, 0.0437], ["As", 0.3952, 0.1394, 0.0412], ["P", 0.1201, 0.8699, 0.042], ["As", 0.3716, 0.6334, 0.0392], ["P", 0.6203, 0.3711, 0.0423], ["As", 0.8746, 0.1313, 0.0473], ["P", 0.637, 0.8901, 0.046], ["As", 0.8784, 0.64, 0.0489], ["In", 0.996, 0.2695, 0.003], ["In", 0.2385, 0.0233, 0.0085], ["In", 0.9817, 0.7603, 0.9918], ["In", 0.2127, 0.5474, 0.991], ["In", 0.5432, 0.2392, 0.9852], ["In", 0.7573, 0.0141, 0.9946], ["In", 0.536, 0.7464, 0.0041], ["In", 0.7551, 0.5011, 0.0086], ["Ga", 0.3772, 0.4953, 0.7638], ["O", 0.1098, 0.3238, 0.5579], ["Ga", 0.7313, 0.4393, 0.8812], ["Ga", 0.2219, 0.6517, 0.7073], ["Ga", 0.4472, 0.5869, 0.5628], ["Ga", 0.1346, 0.8742, 0.6648], ["Ga", 0.8041, 0.1897, 0.922], ["O", 0.1977, 0.7939, 0.5382], ["O", 0.3116, 0.6869, 0.9346], ["Ga", 0.686, 0.6026, 0.5247], ["O", 0.6557, 0.6526, 0.8111], ["O", 0.9765, 0.4415, 0.5086], ["O", 0.6204, 0.5948, 0.4751], ["O", 0.905, 0.6204, 0.6098], ["Ga", 0.2665, 0.0758, 0.6649], ["O", 0.1363, 0.6332, 0.7625], ["O", 0.5843, 0.4957, 0.8737], ["O", 0.8398, 0.853, 0.7307], ["O", 0.6442, 0.7342, 0.8972], ["O", 0.39, 0.351, 0.6703], ["Ga", 0.1524, 0.569, 0.812], ["O", 0.3282, 0.1314, 0.8861], ["Ga", 0.8184, 0.1874, 0.5478], ["Ga", 0.689, 0.8782, 0.7558], ["Ga", 0.3431, 0.8555, 0.5319], ["O", 0.9304, 0.952, 0.9671], ["O", 0.4491, 0.6501, 0.7587], ["O", 0.5186, 0.4619, 0.783], ["Ga", 0.8248, 0.4778, 0.7201], ["O", 0.6634, 0.0282, 0.7307], ["O", 0.0536, 0.8491, 0.7973], ["Ga", 0.2348, 0.3563, 0.8148], ["Ga", 0.3048, 0.7045, 0.8782], ["O", 0.3034, 0.5555, 0.5459], ["Ga", 0.0358, 0.334, 0.6092], ["Ga", 0.6604, 0.3932, 0.5664], ["O", 0.1791, 0.805, 0.7147], ["O", 0.5237, 0.7857, 0.6437], ["O", 0.3835, 0.3535, 0.485], ["Ga", 0.0062, 0.091, 0.6127], ["O", 0.2081, 0.2098, 0.6878], ["O", 0.7895, 0.4022, 0.6761], ["Ga", 0.5774, 0.645, 0.8583], ["Ga", 0.9397, 0.5313, 0.5566], ["Ga", 0.3516, 0.0958, 0.5678], ["O", 0.3955, 0.1242, 0.7117], ["Ga", 0.2419, 0.003, 0.8921], ["Ga", 0.6316, 0.3728, 0.6739], ["O", 0.2178, 0.2043, 0.8118], ["O", 0.8212, 0.3234, 0.896], ["O", 0.2916, 0.5035, 0.8099], ["O", 0.0976, 0.5603, 0.5666], ["Ga", 0.5403, 0.0713, 0.6967], ["O", 0.0849, 0.6152, 0.6829], ["O", 0.5501, 0.9762, 0.8751], ["O", 0.2049, 0.0184, 0.7527], ["O", 0.9754, 0.0562, 0.8168], ["Ga", 0.9532, 0.399, 0.8546], ["O", 0.8761, 0.7507, 0.94], ["O", 0.4594, 0.923, 0.7156], ["Ga", 0.0496, 0.1564, 0.6956], ["Ga", 0.4088, 0.5203, 0.6741], ["O", 0.8752, 0.6183, 0.7021], ["O", 0.548, 0.9522, 0.5196], ["O", 0.1808, 0.6158, 0.8657], ["O", 0.8396, 0.5056, 0.8458], ["O", 0.7483, 0.8602, 0.6638], ["O", 0.9117, 0.2836, 0.8208], ["O", 0.0075, 0.2195, 0.6452], ["O", 0.2438, 0.3579, 0.8731], ["Ga", 0.0088, 0.6938, 0.6406], ["O", 0.7117, 0.6245, 0.6527], ["Ga", 0.5946, 0.8817, 0.9128], ["O", 0.1169, 0.1305, 0.9879], ["Ga", 0.4004, 0.828, 0.6759], ["Ga", 0.9104, 0.8191, 0.7801], ["O", 0.7677, 0.4954, 0.5485], ["O", 0.0829, 0.4291, 0.819], ["O", 0.892, 0.0842, 0.7012], ["O", 0.3078, 0.1527, 0.6185], ["O", 0.4775, 0.176, 0.5509], ["O", 0.7074, 0.094, 0.8181], ["O", 0.2997, 0.5148, 0.7152], ["Ga", 0.5862, 0.8155, 0.5439], ["O", 0.7295, 0.5074, 0.7604], ["O", 0.3462, 0.6861, 0.6766], ["O", 0.8039, 0.2538, 0.7557], ["O", 0.7174, 0.7563, 0.515], ["O", 0.788, 0.8898, 0.8031], ["O", 0.2874, 0.9255, 0.659], ["Ga", 0.0479, 0.9465, 0.8496], ["Ga", 0.5356, 0.3915, 0.8307], ["O", 0.5513, 0.4939, 0.699], ["O", 0.326, 0.8566, 0.7825], ["O", 0.4646, 0.3042, 0.9373], ["Ga", 0.5719, 0.0069, 0.8228], ["O", 0.0654, 0.9605, 0.5076], ["Ga", 0.8105, 0.9415, 0.5806], ["O", 0.6115, 0.1304, 0.4771], ["O", 0.0862, 0.1943, 0.4855], ["O", 0.9154, 0.6635, 0.7823], ["O", 0.6582, 0.4265, 0.6202], ["O", 0.8228, 0.0571, 0.8927], ["O", 0.9615, 0.4447, 0.7433], ["Ga", 0.8055, 0.5048, 0.6298], ["O", 0.3285, 0.3378, 0.7639], ["O", 0.1717, 0.4, 0.6271], ["Ga", 0.1241, 0.0907, 0.5266], ["O", 0.1874, 0.9983, 0.8349], ["Ga", 0.8603, 0.9025, 0.9187], ["O", 0.454, 0.5587, 0.6207], ["O", 0.5603, 0.035, 0.6442], ["Ga", 0.7415, 0.6784, 0.9365], ["Ga", 0.8769, 0.9389, 0.6792], ["O", 0.4325, 0.2871, 0.846], ["Ga", 0.0275, 0.0661, 0.9493], ["O", 0.0524, 0.1997, 0.7502], ["Ga", 0.6206, 0.9021, 0.6371], ["Ga", 0.0868, 0.875, 0.5656], ["Ga", 0.9451, 0.5075, 0.9448], ["O", 0.089, 0.0054, 0.9038], ["O", 0.8678, 0.8492, 0.4665], ["Ga", 0.5805, 0.6462, 0.6279], ["Ga", 0.8793, 0.7821, 0.5153], ["O", 0.9101, 0.4136, 0.5978], ["O", 0.9817, 0.8268, 0.6721], ["O", 0.6595, 0.6397, 0.9818], ["O", 0.6744, 0.3348, 0.8366], ["Ga", 0.3611, 0.2862, 0.9], ["O", 0.0235, 0.4509, 0.9009], ["O", 0.1005, 0.0312, 0.6646], ["Ga", 0.2069, 0.4442, 0.5715], ["O", 0.2465, 0.4484, 0.9445], ["O", 0.0524, 0.6069, 0.9681], ["O", 0.8563, 0.248, 0.4988], ["O", 0.6003, 0.6448, 0.5708], ["Ga", 0.9545, 0.3057, 0.7673], ["Ga", 0.1795, 0.6441, 0.5312], ["O", 0.881, 0.0064, 0.6237], ["O", 0.2688, 0.1399, 0.5228], ["Ga", 0.5936, 0.5885, 0.7536], ["O", 0.8964, 0.4131, 0.985], ["O", 0.492, 0.844, 0.953], ["O", 0.3513, 0.8774, 0.4766], ["O", 0.1547, 0.6376, 0.4765], ["O", 0.6575, 0.7304, 0.733], ["O", 0.358, 0.9493, 0.5731], ["O", 0.7937, 0.5347, 0.9266], ["Ga", 0.0036, 0.2951, 0.5152], ["Ga", 0.1781, 0.8654, 0.7658], ["Ga", 0.7608, 0.2379, 0.8104], ["O", 0.3048, 0.8593, 0.8839], ["Ga", 0.8328, 0.007, 0.8381], ["O", 0.4416, 0.0703, 0.7982], ["Ga", 0.7648, 0.7262, 0.693], ["O", 0.718, 0.9069, 0.9443], ["Ga", 0.3669, 0.9952, 0.7538], ["Ga", 0.3439, 0.8355, 0.9394], ["O", 0.1142, 0.0241, 0.5802], ["Ga", 0.0048, 0.6036, 0.7341], ["O", 0.9259, 0.8534, 0.5612], ["Ga", 0.6058, 0.1001, 0.532], ["O", 0.6926, 0.1591, 0.9622], ["O", 0.7539, 0.0479, 0.5458], ["Ga", 0.7935, 0.5897, 0.8028], ["O", 0.4466, 0.7415, 0.5404], ["Ga", 0.117, 0.099, 0.7926], ["Ga", 0.2936, 0.3034, 0.6298], ["O", 0.3377, 0.3552, 0.5786], ["O", 0.6336, 0.2243, 0.693], ["O", 0.9402, 0.1917, 0.9483], ["O", 0.681, 0.2466, 0.5566], ["Ga", 0.3541, 0.1546, 0.8313], ["O", 0.2766, 0.9665, 0.951], ["O", 0.4358, 0.6992, 0.8456], ["O", 0.9595, 0.1799, 0.5663], ["O", 0.6761, 0.8674, 0.5863], ["Ga", 0.3301, 0.2708, 0.7155], ["Ga", 0.7577, 0.1504, 0.7171], ["O", 0.9294, 0.6423, 0.5149], ["Ga", 0.4482, 0.7701, 0.7928], ["O", 0.5635, 0.8771, 0.7917], ["Ga", 0.1772, 0.4786, 0.8982], ["Ga", 0.4302, 0.3197, 0.5365], ["O", 0.1135, 0.7916, 0.615], ["O", 0.5284, 0.4449, 0.5404], ["O", 0.9168, 0.8795, 0.8669]]}, "structure_after_r2scan": {"lattice_angstrom": [[12.012, 0.0, 0.0], [0.0, 12.012, 0.0], [0.0, 0.0, 32.994]], "sites_fractional": [["In", 0.9856, 0.9688, 0.4533], ["In", 0.249, 0.2492, 0.4631], ["In", 0.0092, 0.549, 0.4613], ["In", 0.2516, 0.7602, 0.4469], ["In", 0.4908, 0.9877, 0.4601], ["In", 0.7412, 0.2224, 0.4534], ["In", 0.4967, 0.4764, 0.4574], ["In", 0.7218, 0.7454, 0.4477], ["P", 0.1236, 0.3851, 0.4162], ["As", 0.3675, 0.1208, 0.4143], ["P", 0.1203, 0.8725, 0.4048], ["As", 0.3793, 0.6148, 0.4112], ["P", 0.6265, 0.363, 0.4115], ["As", 0.8812, 0.1152, 0.4084], ["P", 0.6087, 0.8794, 0.4079], ["As", 0.8666, 0.6233, 0.4086], ["In", 0.0112, 0.2565, 0.3672], ["In", 0.2456, 0.0021, 0.3639], ["In", 0.9985, 0.7447, 0.3626], ["In", 0.2416, 0.4956, 0.3659], ["In", 0.498, 0.2428, 0.366], ["In", 0.7442, 0.9983, 0.3639], ["In", 0.4989, 0.7437, 0.3635], ["In", 0.741, 0.4923, 0.3644], ["P", 0.125, 0.125, 0.3185], ["As", 0.375, 0.375, 0.3185], ["P", 0.125, 0.625, 0.3185], ["As", 0.375, 0.875, 0.3185], ["P", 0.625, 0.125, 0.3185], ["As", 0.875, 0.375, 0.3185], ["P", 0.625, 0.625, 0.3185], ["As", 0.875, 0.875, 0.3185], ["In", 0.004, 0.0, 0.273], ["In", 0.246, 0.25, 0.273], ["In", 0.004, 0.5, 0.273], ["In", 0.246, 0.75, 0.273], ["In", 0.504, 0.0, 0.273], ["In", 0.746, 0.25, 0.273], ["In", 0.504, 0.5, 0.273], ["In", 0.746, 0.75, 0.273], ["P", 0.125, 0.375, 0.2275], ["As", 0.375, 0.125, 0.2275], ["P", 0.125, 0.875, 0.2275], ["As", 0.375, 0.625, 0.2275], ["P", 0.625, 0.375, 0.2275], ["As", 0.875, 0.125, 0.2275], ["P", 0.625, 0.875, 0.2275], ["As", 0.875, 0.625, 0.2275], ["In", 0.004, 0.25, 0.182], ["In", 0.246, 0.0, 0.182], ["In", 0.004, 0.75, 0.182], ["In", 0.246, 0.5, 0.182], ["In", 0.504, 0.25, 0.182], ["In", 0.746, 0.0, 0.182], ["In", 0.504, 0.75, 0.182], ["In", 0.746, 0.5, 0.182], ["P", 0.125, 0.125, 0.1365], ["As", 0.375, 0.375, 0.1365], ["P", 0.125, 0.625, 0.1365], ["As", 0.375, 0.875, 0.1365], ["P", 0.625, 0.125, 0.1365], ["As", 0.875, 0.375, 0.1365], ["P", 0.625, 0.625, 0.1365], ["As", 0.875, 0.875, 0.1365], ["In", 0.003, 0.9989, 0.0903], ["In", 0.2464, 0.2577, 0.0878], ["In", 0.0086, 0.499, 0.09], ["In", 0.2444, 0.7505, 0.0903], ["In", 0.5021, 0.0044, 0.091], ["In", 0.7427, 0.2508, 0.0916], ["In", 0.4979, 0.5005, 0.0888], ["In", 0.7445, 0.7544, 0.0928], ["P", 0.1366, 0.3929, 0.0419], ["As", 0.3956, 0.14, 0.0416], ["P", 0.1193, 0.8677, 0.0426], ["As", 0.3728, 0.6326, 0.0405], ["P", 0.6186, 0.3681, 0.0429], ["As", 0.8752, 0.1312, 0.0478], ["P", 0.6374, 0.8905, 0.0474], ["As", 0.8788, 0.637, 0.049], ["In", 0.9985, 0.2679, 0.004], ["In", 0.2385, 0.022, 0.0107], ["In", 0.9822, 0.7568, 0.9927], ["In", 0.2226, 0.5556, 0.9877], ["In", 0.5414, 0.2354, 0.9863], ["In", 0.7564, 0.0119, 0.9965], ["In", 0.537, 0.7447, 0.0072], ["In", 0.754, 0.4972, 0.0097], ["Ga", 0.374, 0.4903, 0.7664], ["O", 0.103, 0.322, 0.5556], ["Ga", 0.7289, 0.4354, 0.884], ["Ga", 0.219, 0.6473, 0.71], ["Ga", 0.4422, 0.5872, 0.5654], ["Ga", 0.1293, 0.8671, 0.6678], ["Ga", 0.8031, 0.1853, 0.924], ["O", 0.1931, 0.7935, 0.5411], ["O", 0.301, 0.6832, 0.9385], ["Ga", 0.6788, 0.6062, 0.5265], ["O", 0.6525, 0.6457, 0.8142], ["O", 0.9685, 0.4437, 0.5076], ["O", 0.618, 0.5962, 0.4761], ["O", 0.9012, 0.6171, 0.6121], ["Ga", 0.2544, 0.0683, 0.6626], ["O", 0.1329, 0.6267, 0.7648], ["O", 0.5816, 0.4906, 0.8763], ["O", 0.8364, 0.8458, 0.7336], ["O", 0.6427, 0.7301, 0.8991], ["O", 0.3815, 0.3462, 0.6717], ["Ga", 0.1469, 0.5613, 0.8142], ["O", 0.3242, 0.1277, 0.889], ["Ga", 0.8169, 0.1924, 0.551], ["Ga", 0.6861, 0.8728, 0.7588], ["Ga", 0.338, 0.8549, 0.5337], ["O", 0.9285, 0.9474, 0.969], ["O", 0.4462, 0.6458, 0.7626], ["O", 0.5152, 0.4563, 0.7857], ["Ga", 0.8209, 0.4724, 0.7228], ["O", 0.6622, 0.0225, 0.7334], ["O", 0.0507, 0.844, 0.7999], ["Ga", 0.231, 0.3495, 0.8163], ["Ga", 0.298, 0.6981, 0.8814], ["O", 0.2983, 0.5553, 0.5488], ["Ga", 0.0241, 0.3196, 0.6073], ["Ga", 0.6565, 0.3974, 0.5676], ["O", 0.175, 0.8003, 0.7175], ["O", 0.5193, 0.7825, 0.6461], ["O", 0.3836, 0.3532, 0.4855], ["Ga", 0.9989, 0.0856, 0.6172], ["O", 0.208, 0.1965, 0.6908], ["O", 0.7872, 0.399, 0.6781], ["Ga", 0.5731, 0.64, 0.8616], ["Ga", 0.9338, 0.5302, 0.5573], ["Ga", 0.353, 0.0952, 0.5685], ["O", 0.4026, 0.1241, 0.7191], ["Ga", 0.2405, 0.998, 0.8951], ["Ga", 0.6307, 0.367, 0.6756], ["O", 0.2175, 0.1974, 0.813], ["O", 0.8202, 0.319, 0.8975], ["O", 0.287, 0.4979, 0.8122], ["O", 0.0917, 0.5566, 0.5673], ["Ga", 0.5387, 0.0682, 0.7], ["O", 0.0822, 0.6115, 0.6852], ["O", 0.5461, 0.9706, 0.8777], ["O", 0.2012, 0.0131, 0.755], ["O", 0.9743, 0.0515, 0.8195], ["Ga", 0.9475, 0.389, 0.8585], ["O", 0.8739, 0.7459, 0.9414], ["O", 0.4545, 0.9189, 0.7181], ["Ga", 0.0483, 0.1516, 0.6989], ["Ga", 0.4069, 0.5133, 0.6764], ["O", 0.8715, 0.6128, 0.7046], ["O", 0.5469, 0.9549, 0.5208], ["O", 0.1759, 0.6091, 0.8678], ["O", 0.8375, 0.4989, 0.8483], ["O", 0.742, 0.8549, 0.6672], ["O", 0.9078, 0.2765, 0.8233], ["O", 0.0059, 0.2156, 0.6495], ["O", 0.2358, 0.3484, 0.8744], ["Ga", 0.004, 0.6891, 0.6431], ["O", 0.7081, 0.6207, 0.6548], ["Ga", 0.592, 0.8766, 0.9154], ["O", 0.1172, 0.1275, 0.9889], ["Ga", 0.3966, 0.8243, 0.6785], ["Ga", 0.9077, 0.8133, 0.783], ["O", 0.7634, 0.4997, 0.5494], ["O", 0.0775, 0.4209, 0.8204], ["O", 0.8904, 0.0765, 0.7048], ["O", 0.3039, 0.1497, 0.619], ["O", 0.477, 0.1778, 0.5523], ["O", 0.7046, 0.0888, 0.8202], ["O", 0.2984, 0.5122, 0.7177], ["Ga", 0.5808, 0.8191, 0.5459], ["O", 0.7269, 0.503, 0.7633], ["O", 0.3421, 0.6833, 0.679], ["O", 0.8023, 0.2502, 0.7577], ["O", 0.7122, 0.7589, 0.5172], ["O", 0.7855, 0.8848, 0.8058], ["O", 0.2821, 0.9199, 0.6608], ["Ga", 0.046, 0.9421, 0.8528], ["Ga", 0.5329, 0.3865, 0.8336], ["O", 0.5483, 0.485, 0.7005], ["O", 0.3231, 0.8522, 0.7849], ["O", 0.4639, 0.299, 0.9379], ["Ga", 0.5697, 0.0018, 0.8257], ["O", 0.0632, 0.9601, 0.5089], ["Ga", 0.8047, 0.9424, 0.5829], ["O", 0.6108, 0.1303, 0.4775], ["O", 0.087, 0.1913, 0.4858], ["O", 0.9125, 0.6579, 0.7849], ["O", 0.6567, 0.4223, 0.6218], ["O", 0.8202, 0.0531, 0.8945], ["O", 0.9583, 0.4398, 0.7453], ["Ga", 0.8032, 0.5008, 0.632], ["O", 0.322, 0.335, 0.7652], ["O", 0.1611, 0.3881, 0.6265], ["Ga", 0.1248, 0.0884, 0.5276], ["O", 0.1858, 0.9923, 0.8375], ["Ga", 0.8576, 0.8975, 0.921], ["O", 0.4494, 0.5561, 0.6231], ["O", 0.5548, 0.0316, 0.6474], ["Ga", 0.7394, 0.6741, 0.9387], ["Ga", 0.8713, 0.9322, 0.6826], ["O", 0.4271, 0.2847, 0.8481], ["Ga", 0.0257, 0.0613, 0.9518], ["O", 0.0494, 0.1952, 0.7531], ["Ga", 0.616, 0.8992, 0.64], ["Ga", 0.0812, 0.8738, 0.5684], ["Ga", 0.9451, 0.5062, 0.947], ["O", 0.0874, 0.9986, 0.9064], ["O", 0.864, 0.8509, 0.4684], ["Ga", 0.5764, 0.643, 0.6305], ["Ga", 0.8746, 0.7837, 0.5171], ["O", 0.9042, 0.4114, 0.5982], ["O", 0.9767, 0.8211, 0.6749], ["O", 0.6576, 0.6372, 0.9838], ["O", 0.6716, 0.3299, 0.8385], ["Ga", 0.3554, 0.2837, 0.9025], ["O", 0.021, 0.4442, 0.9033], ["O", 0.0939, 0.0243, 0.6663], ["Ga", 0.1991, 0.4403, 0.5726], ["O", 0.2534, 0.4447, 0.9438], ["O", 0.0548, 0.6054, 0.9677], ["O", 0.8596, 0.2415, 0.5009], ["O", 0.5951, 0.6443, 0.5735], ["Ga", 0.9535, 0.3027, 0.7706], ["Ga", 0.1754, 0.6435, 0.5334], ["O", 0.8743, 0.0003, 0.6274], ["O", 0.2686, 0.1374, 0.524], ["Ga", 0.5912, 0.5856, 0.759], ["O", 0.8971, 0.4107, 0.9867], ["O", 0.4895, 0.8357, 0.9547], ["O", 0.3483, 0.8781, 0.4785], ["O", 0.1546, 0.6378, 0.4784], ["O", 0.6536, 0.7248, 0.7362], ["O", 0.3571, 0.9488, 0.5748], ["O", 0.7914, 0.5301, 0.9289], ["Ga", 0.0035, 0.2989, 0.5114], ["Ga", 0.1757, 0.8609, 0.7688], ["Ga", 0.7576, 0.2329, 0.8123], ["O", 0.3006, 0.852, 0.887], ["Ga", 0.831, 0.0027, 0.8405], ["O", 0.4388, 0.0636, 0.802], ["Ga", 0.7601, 0.7199, 0.6959], ["O", 0.7155, 0.9039, 0.9461], ["Ga", 0.3644, 0.994, 0.7563], ["Ga", 0.3412, 0.8314, 0.9424], ["O", 0.1063, 0.024, 0.582], ["Ga", 0.0015, 0.5974, 0.7364], ["O", 0.9206, 0.8556, 0.563], ["Ga", 0.6053, 0.1026, 0.5325], ["O", 0.6915, 0.1569, 0.9637], ["O", 0.7518, 0.0527, 0.5492], ["Ga", 0.7915, 0.5837, 0.8059], ["O", 0.443, 0.742, 0.5421], ["Ga", 0.1155, 0.0931, 0.7952], ["Ga", 0.2882, 0.3004, 0.6304], ["O", 0.3312, 0.3522, 0.5791], ["O", 0.6349, 0.2185, 0.6946], ["O", 0.9397, 0.1874, 0.9495], ["O", 0.6788, 0.2533, 0.5546], ["Ga", 0.3521, 0.15, 0.8345], ["O", 0.2768, 0.9637, 0.9532], ["O", 0.4308, 0.6926, 0.8491], ["O", 0.9508, 0.1854, 0.5754], ["O", 0.67, 0.8697, 0.5886], ["Ga", 0.3289, 0.2628, 0.7177], ["Ga", 0.7569, 0.1448, 0.7199], ["O", 0.9298, 0.6459, 0.517], ["Ga", 0.4438, 0.7664, 0.7964], ["O", 0.561, 0.8713, 0.7949], ["Ga", 0.1732, 0.4703, 0.8996], ["Ga", 0.427, 0.3209, 0.5376], ["O", 0.1072, 0.7888, 0.6173], ["O", 0.5231, 0.447, 0.5425], ["O", 0.9145, 0.8753, 0.8692]]}, "definitions": "The barrier for holes is the channel's valence edge less the insulator's, and that for electrons is the insulator's conduction edge less the channel's. By our own rule, the glass's valence edge passes over one filled level for every 20 anions, which in oxides usually puts it 0.2 to 0.7 eV under the highest, and with nitrogen can put it further. Its conduction edge passes over up to as many empty levels that are spread over fewer than ten atoms.", "run_times": ["r²SCAN and HSE06 on the channel's crystal in our DFT code (8 atoms): 118 s on 16 vCPUs (AMD EPYC).", "melt, quench and vibrations of the glass with PET-MAD, 6 runs (125 atoms): 2,142 to 2,286 s each on 4 vCPUs (AMD EPYC).", "r²SCAN relaxation of the glass in our DFT code, 6 runs (125 atoms): 135 to 645 s each on 16 vCPUs (AMD EPYC, Intel Xeon).", "levels of the glass in our DFT code, once with HSE06 and twice with dielectric-dependent PBE0, 6 runs (125 atoms): 434 to 827 s each on 16 vCPUs (AMD EPYC).", "melt and quench of the insulator on the channel with PET-MAD, 10 runs (275 atoms): 1,124 to 2,717 s each on 16 vCPUs (AMD EPYC, Intel Xeon).", "r²SCAN relaxation of the stack in our DFT code, 10 runs (275 atoms): 237 to 528 s each on 16 vCPUs (AMD EPYC, Intel Xeon)."]}